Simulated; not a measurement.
{"formula": "C4H8CuN2O4", "space_group": "P2_1/c", "property": "magnetic ground state among collinear orders", "method": {"name": "r²SCAN+rVV10", "program": "dft", "known_error": "On insulators without a U in our tests, it told rightly whether a magnet has a net moment or is an antiferromagnet in 124 of 135, missed measured ordered moments by 0.4 μB on average, and gave an order to 9 of 22 that really have none. Its competing phases and elements may have used any of our builds. Put on one zero, their energies agreed within 0.13 meV per atom in nine of ten, but about one magnetic run in fifty ended in another state."}, "notes": ["The moments are spins alone, and a site's is that within a sphere whose radius is about 0.4 of its atom's shortest bond.", "A label such as O2 counts that element's sites, in the structure's order.", "r²SCAN binds monovalent Cu in oxides too weakly against divalent Cu and the metal, by about 0.1 eV for each Cu atom in our test against measurement. So it makes Cu₂O unstable against CuO and Cu, though the real one is stable.", "Without a U, the gap in r²SCAN+rVV10 of a compound with moments on an open d shell can be several times too narrow."], "caution": "Some of these results are doubtful; see the notes after them.", "values": {"magnetic_order": "ferrimagnetic", "kind_of_order_is_decided_in_this_method": false, "net_moment_μB_per_formula_unit": 0.5, "magnetisation_T": 0.038, "site_moments_μB": {"Cu": [0.66, -0.66], "O2": [0.06, -0.06], "O3": [0.06, -0.06]}, "list_of_orders": [{"order": "spins opposed in all of the Cu–Cu pairs at 5.04 Å, half at 5.17 Å, half at 5.46 Å, none at 6.30 Å and none at 7.27 Å", "energy_meV_per_magnetic_atom": -0.7}, {"order": "spins opposed in all of the Cu–Cu pairs at 5.04 Å, half at 5.17 Å, half at 5.46 Å, none at 6.30 Å and all at 7.27 Å", "energy_meV_per_magnetic_atom": -0.5}, {"order": "spins opposed in all of the Cu–Cu pairs at 5.04 Å, half at 5.17 Å, half at 5.46 Å, all at 6.30 Å and none at 7.27 Å", "energy_meV_per_magnetic_atom": -0.5}, {"order": "spins opposed in none of the Cu–Cu pairs at 5.04 Å, none at 5.17 Å, all at 5.46 Å, all at 6.30 Å and none at 7.27 Å", "energy_meV_per_magnetic_atom": -0.5}, {"order": "the ground state's order (spins opposed in none of the Cu–Cu pairs at 5.04 Å, half at 5.17 Å, half at 5.46 Å, half at 6.30 Å and half at 7.27 Å)", "energy_meV_per_magnetic_atom": -0.3}, {"order": "parallel spins", "energy_meV_per_magnetic_atom": 0}]}, "structure": {"cell": {"a": 9.307, "b": 5.038, "c": 13.984, "beta": 112.25}, "sites": [["N", "4e", 0.2265, 0.2207, 0.3425], ["N", "4e", 0.2407, 0.7154, 0.1261], ["H", "4e", 0.1175, 0.2404, 0.9521], ["H", "4e", 0.1426, 0.0826, 0.3078], ["H", "4e", 0.1384, 0.7212, 0.0633], ["H", "4e", 0.2893, 0.0545, 0.9776], ["H", "4e", 0.2622, 0.5966, 0.6553], ["H", "4e", 0.326, 0.1139, 0.3774], ["H", "4e", 0.3287, 0.6205, 0.0099], ["H", "4e", 0.4596, 0.7167, 0.6188], ["Cu", "4e", 0.2311, 0.0353, 0.7325], ["C", "4e", 0.0909, 0.6198, 0.3644], ["C", "4e", 0.1831, 0.1246, 0.9164], ["C", "4e", 0.3676, 0.6343, 0.0938], ["C", "4e", 0.4358, 0.133, 0.6383], ["O", "4e", 0.0143, 0.7442, 0.4057], ["O", "4e", 0.1013, 0.6908, 0.2791], ["O", "4e", 0.3728, 0.2536, 0.6936], ["O", "4e", 0.4553, 0.7246, 0.8817]], "relaxed_in": "r²SCAN+rVV10", "starting_structure": "a measured one from the Crystallography Open Database"}, "ground_state": {"method": "r²SCAN+rVV10", "program": "dft", "energy_above_hull_meV_per_atom": 133}, "notes_on_the_results": {"notes": ["By their coarse meshes of k-points, the list's energies can be several meV off.", "The lowest orders that were compared lie within 1 meV per magnetic atom of each other, so in this method the crystal would order only below about 10 K, if at all, unless other pairs of spins couple more strongly.", "Its volume ends 5% smaller than in the measured structure from which it began. The calculation leaves out thermal and zero-point expansion.", "The magnetic order is undecided, since the lowest states are too close to rank with confidence. One of them has opposed spins and no net moment, and the values are for another. Spins are parallel out to 5.04 Å, and opposed in half of the Cu–Cu pairs at 5.17 Å and in half at 5.46 Å.", "No state is clearly lower than this one, of those found from 15 collinear starts. The list's distances and energies, per Cu, are from rougher runs with fewer k-points, on the structure relaxed from parallel spins. With the full k-points, and relaxed only where that promised a gain, this state lies 0.3 meV per Cu below parallel spins. Relaxing this order promised next to no gain, so its structure is the one to which the parallel start relaxed. The gap depends on the order: in r²SCAN+rVV10 and on the same k-points, another state, with opposed spins and no net moment, has a gap that is 0.08 eV wider. The list leaves out further states, from −0.4 up."]}}